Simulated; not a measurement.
{"formula": "RbAuPaSe3", "space_group": "Cmcm", "property": "electric field gradients and quadrupole couplings", "method": {"name": "r²SCAN+rVV10", "program": "dft", "known_error": "These runs use the DFT code's usual PAW data, as the ground state did."}, "notes": ["The gradients are for atoms at rest. Vzz is the tensor's principal value of largest size. A coupling is the size of eQVzz/h, for the isotope's tabulated quadrupole moment Q (Stone, IAEA, INDC(NDS)-0833, 2021). A site's number counts its element's sites in the structure's order.", "Spin–orbit coupling is left out, which can move the gradients at and beside Au and Pa. In our tests it moved some heavy elements' by next to nothing, and Bi's in Bi₂Se₃ by over half.", "The gradients are those of the magnetic state, whose order, uneven filling of the orbitals or slight distortion can give a site a gradient or an asymmetry that the structure's symmetry forbids. Where it makes a site's atoms differ, the largest is given. An NQR line leaves out the hyperfine field of that order, which would split it.", "The remaining notes are on the crystal's structure and ground state.", "Few compounds of Pa have been made, so a missing competing phase is likelier than usual.", "A partly filled 5f shell has several states in r²SCAN, and a calculation can end in one that is up to 0.1 eV per atom above the lowest, with another gap and another ranking of the magnetic orders.", "r²SCAN puts the filled 5f levels of protactinium too high and the empty ones too low, so the real gap may be much wider than r²SCAN's.", "With spin–orbit coupling a gap in r²SCAN+rVV10 is usually too narrow, so it needn't be nearer the real one than the gap without.", "r²SCAN+rVV10 can choose the wrong magnetic order, or give one to a crystal that really has none."], "caution": "Some of these results are doubtful; see the notes after them.", "values": {"sites": {"Rb": {"Vzz_1e21_V_per_m2": 1.54, "asymmetry": 0.78, "isotope": "87Rb", "quadrupole_coupling_size_MHz": 4.97, "highest_NQR_line_MHz": 2.73}, "Au": {"Vzz_1e21_V_per_m2": -10.2, "asymmetry": 0.21, "Vzz_axis": "along c", "isotope": "197Au", "quadrupole_coupling_size_MHz": 135, "highest_NQR_line_MHz": 67.7}, "Pa": {"Vzz_1e21_V_per_m2": null}, "Se1": {"Vzz_1e21_V_per_m2": -12.3, "asymmetry": 0.85}, "Se2": {"Vzz_1e21_V_per_m2": 19.7, "asymmetry": 0.05}}}, "structure": {"cell": {"a": 4.225, "b": 14.919, "c": 10.817}, "sites": [["Rb", "4c", 0, 0.2516, 0.25], ["Au", "4c", 0, 0.5435, 0.25], ["Pa", "4a", 0, 0, 0], ["Se", "4c", 0, 0.9323, 0.25], ["Se", "8f", 0, 0.3705, 0.544]], "relaxed_in": "r²SCAN+rVV10", "starting_structure": "a guess, made by putting other elements into another crystal's structure, and relaxing or resizing it with learned potentials"}, "ground_state": {"method": "r²SCAN+rVV10", "program": "dft", "energy_above_hull_meV_per_atom": 48, "magnetic_order": "antiferromagnetic", "kind_of_order_is_decided_in_this_method": false}, "notes_on_the_results": {"notes": ["In 10²¹ V/m², Vzz comes out as +9.46 (asymmetry 0.19) at Pa. That isn't given as a value, since the f shell may be partly filled, and this calculation can't be relied on for which of its orbitals are filled.", "By Löwdin's projections in the DFT code, Au's d orbitals hold 9.71 electrons, and dxy + dx²−y² − (dxz + dyz)/2 − dz² is +0.07, with z along the axis of Vzz. These counts move charge from anions to cations, so they compare only between sites with like neighbours, and to about 0.03 electron. A positive imbalance makes Vzz more positive, but uneven p orbitals, which aren't counted, often outweigh it.", "The gradient at Au is less sure than the known error says. Those of linear gold(I) were 11 to 38% too small, and those of square-planar gold(III) up to 1.9 mm/s off, most of all where the measured one is near zero.", "Where the asymmetry is near 1, Vzz's sign and axis say little.", "The remaining notes are on the crystal's structure and ground state.", "The ground state's moments on protactinium are the spins alone, without the orbital moments that spin–orbit coupling brings. The real moments on protactinium, and their order, may be quite different, or they may vanish.", "The ground state's band edges weren't searched for again with spin–orbit coupling, so its gap with that may be too wide."]}, "run_times": {"this_property": ["r²SCAN+rVV10 single point with electric field gradients (24 atoms, 60 k-points, spin-polarised): 96 s on 16 vCPUs (Intel Xeon).", "r²SCAN+rVV10 single point (24 atoms, 60 k-points, spin-polarised): 23 min on 16 vCPUs (Intel Xeon).", "Together these used 6.6 vCPU-hours."]}}